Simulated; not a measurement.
{"series": "The residual resistivity of Al3Ni (space group Pnma) as it loses its order", "what_changes": "the long-range chemical order, and lastly the lattice", "about": "These values are gathered from the members' own records, and the series may have further members that aren't given here. A pair of members is compared in the methods that have both. The methods disagree on it if two put it in opposite orders, each by more than any stated margin, and it's otherwise too close to tell if one is within that margin. Signs are counted likewise. A percentage is null where the mean size is within the margin. Agreement between methods doesn't show that they're right.", "quantities": [{"quantity": "the residual resistivity, in µΩ·cm", "methods_and_checks": [{"for": ["an order of 0.75", "an order of 0.00"], "about": "The Kubo–Greenwood formula on plane-wave DFT in VASP, with our own extrapolation from an added scattering rate η to none, in three random supercells of about 200 sites, with their atoms at rest after relaxations by a learned potential and then PBEsol. The cells' scatter leaves a value unsure by several per cent or more, in all the methods alike, so close members' order is unsure. We didn't calculate whether a crystal would hold so much disorder. We compared about 680 of our results with about 3 defects for each 100 sites, in PBEsol, with the dilute limit by another method and program, which they needn't match exactly. In hosts with ample carriers, about 530 defects with no spin gave a median of 0.99 times that limit, with four fifths between 0.78 and 1.22 times, and all between 0.3 and 2.5. Another 70 weak scatterers, whose limit is under 5 µΩ·cm, gave 0.8 to 2.3 times, and 34 that were run with spin 0.2 to 1.9. In semimetals and other hosts with few carriers, 46 gave 0.1 to 3.3 times. That leaves out the cases that we call unresolved and ten whose guests lay in another place, and no larger amount was compared. The functionals share these errors, so their spread is no bound on them. This method narrowly passed its lab check on crystals. r²SCAN (or PBEsol, for three with moments) was off by a factor of 1.32 on average, where our limit for passing is 1.35, against the measured residual resistivities of 21 crystals with 2 to 26% of vacancies or solutes. It gave 0.6 to 1.3 times the measured value, but 3.5 times for one nitride whose perfect crystal is unstable. It put in the right order all ten pairs that differ only in amount, and whose measured values differ by over 20%. None had interstitials or exchanged atoms, and none was of NiAl, TiN, Ru, Mo, Rh or Ir."}, {"for": ["amorphous"], "about": "The Kubo–Greenwood formula on plane-wave DFT in VASP, with our own extrapolation from an added scattering rate η to none, in three glasses of about 140 atoms that a learned potential quenched, with their atoms at rest after relaxations by a learned potential and then PBEsol. The cells' scatter leaves a value unsure by several per cent or more, in all the methods alike, so close members' order is unsure. We haven't tested the size of the glass's cell, or the speed of its quench. This method missed its lab check on glasses. r²SCAN (or PBEsol, for one with moments) was off by a factor of 1.5 on average, where our limit for passing is 1.35, against the measured resistivities of 14 amorphous alloys of transition metals with Si, Al or N. It was too low for 12 of them, and sevenfold too low for the richest in Si. It also put two of Ti with Si in the wrong order, among three pairs that differ only in composition. All were of two elements, only one had N, and none had Cu, Ru, Rh, Ir, B, C, O or two transition metals."}], "members": [{"member": "an order of 0.75", "r²SCAN": 63.0, "PBEsol": 57.5, "LDA": 55.9}, {"member": "an order of 0.00", "note": "In the relaxation up to 85% of a cell's atoms on sites moved by over 0.6 Å, so the lattice has partly rebuilt itself, and the name says only how it began. A cell changed its shape by 9%, which a film's surroundings might not allow.", "r²SCAN": 86.7, "PBEsol": 79.0, "LDA": 77.2}, {"member": "amorphous", "note": "A relaxation stopped early, with forces of up to 0.10 eV/Å and pressures of up to 0.2 GPa.", "r²SCAN": 81.9, "PBEsol": 74.9, "LDA": 73.0}], "agreement": {"margin": 2.0, "all methods": {"on_each_member's_sign": {"agree": 3, "disagree": 0}, "on_each_pair's_order": {"agree": 3, "disagree": 0}}, "PBEsol against r²SCAN": {"on_each_member's_sign": {"agree": 3, "disagree": 0}, "on_each_pair's_order": {"agree": 3, "disagree": 0}, "mean_difference": -6.73, "mean_absolute_difference_as_percent_of_the_mean_size": 8.7, "mean_absolute_difference_in_changes_between_members_as_percent_of_their_mean_size": 9.3}, "LDA against r²SCAN": {"on_each_member's_sign": {"agree": 3, "disagree": 0}, "on_each_pair's_order": {"agree": 3, "disagree": 0}, "mean_difference": -8.5, "mean_absolute_difference_as_percent_of_the_mean_size": 11.0, "mean_absolute_difference_in_changes_between_members_as_percent_of_their_mean_size": 10.1}}}]}